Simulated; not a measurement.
{"material": "amorphous SiO₂/largely crystalline HfO₂ with an oxide layer of 75% Pb and 25% Sc", "family": "dipole layers between amorphous silica and largely crystalline hafnia", "design": {"dopant": "Sc", "codopant": "Pb", "share": 75}, "added_cations_1e14_per_cm2": {"Pb": 5.44, "Sc": 1.81}, "method": "Learned potentials made this structure. NEP89 quenched the two films, and PET-MAD relaxed them, and then, with every mass set to 25 u, melted the middle of the stack at 5000 K, held it at 3200 K for 4.5 ps, cooled it to 1400 K in 9 ps and then to 100 K, and relaxed it. r²SCAN at 500 eV (PAW, Γ point, dipole correction) then relaxed it for up to 12 steps, towards 0.12 eV/Å. Atoms tagged 0 stayed where the potentials put them, and those tagged 2 moved as one body. The undoped stacks' and crystalline oxides' values were calculated beforehand in the DFT code, with the same PAW files. A threshold shift is the vacuum step of a blank, which is the same stack with a layer of HfO₂, less this stack's.", "check_against_measurements": "This method missed its check: for six elements, differences between mean shifts were 0.32 V off, where 0.25 was allowed and predicting no change gives 0.44. That supports a large change's direction, and not its size. The other quantities are unchecked. No measured shift was compared for Pb. Measured with Sc alone, in other stacks: −0.05 V for a whole film of its oxide, with fixed charge taken out (Adachi et al., ECS Transactions 11(4), 157, 2007).", "limits": "There is no silicon channel, gate metal or fixed charge, and the layer was put at the interface by hand. The potentials have no explicit long-range electrostatics. PET-MAD's energies favour large dipoles more than r²SCAN's do, so it probably exaggerates differences between layers. The slab's free faces can set its gap. The melt's height is fixed by an assumed volume for each oxide, which the added thickness mostly repeats.", "note": "This is one small glass. Its step scatters from glass to glass by 0.6 to 1.2 V, depending on the layer, so only the mean of many is a prediction. A state's shares are as the DFT code divides it among the atoms, and another division would give other shares.", "zero_of_the_shifts": "The blank only adds HfO₂ to HfO₂, which should shift nothing, yet its vacuum step lies 0.26 ± 0.05 V from that of the stack with no layer, for an unknown cause. So the zero of these shifts is unsure by about that much, and those from the blank were mostly more negative than the measured ones.", "threshold_shift_of_all_cells_V": {"mean": -0.781, "standard_error": 0.069, "cells": 127, "mean_from_the_stack_with_no_layer": -0.507}, "r2SCAN": {"vacuum_step_hafnia_less_silica_eV": -0.292, "slab_gap_eV": 3.188, "highest_filled_state_shares": {"O": 0.79, "Si": 0.0, "Hf": 0.03, "Pb": 0.17, "Sc": 0.0}, "lowest_empty_state_shares": {"O": 0.36, "Si": 0.03, "Hf": 0.02, "Pb": 0.59, "Sc": 0.01}, "threshold_shift_V": -0.592, "largest_force_left_eV_per_angstrom": 0.238, "dopants": {"Pb": {"effective_coordination_number": 2.91, "oxygen_bond_angstrom": 2.291, "share_of_its_oxygens_on_Si": 0.21, "share_of_its_oxygens_on_Hf": 0.79}, "Sc": {"effective_coordination_number": 6.14, "oxygen_bond_angstrom": 2.155, "share_of_its_oxygens_on_Si": 0.17, "share_of_its_oxygens_on_Hf": 0.83}}, "Si_O_Si_bridges": 46, "oxygens_on_one_Si": 4, "O_O_bonds": 0}, "structure_from_the_learned_potentials": {"cell_angstrom": [10.5, 10.5, 29.0], "elements": "O Si O O O O Si O O O Si O O Si O O Si Si Si O O Si O O O Si Si O Si O O O Si O O Si Si O O Si O Si O Si O O O O Si Si O O Si O O Si O O Si O O O O O O O Si O O O Si O O O Hf O O O O O Hf O O Hf O O Hf O O O Hf O O O Hf O O O Hf O Hf O O O O O O O O O O O Hf O O Hf Hf Hf O O Hf O O Hf Hf Hf Hf Hf Hf Hf O O O Hf Hf Hf O O O O O O Hf O Pb O Pb O O O Sc Pb Pb O Sc O O O Pb O Pb", "tags": "01001000101100110111010010110011010010011000100000010010000101110110111111221222111211221221211221211122211212222211212222212122211111112111121211111111111111111", "positions_angstrom": [[7.891, 5.193, 6.161], [9.24, 1.823, 10.222], [6.822, 0.282, 7.891], [1.609, 0.13, 7.841], [1.831, 1.432, 10.137], [0.536, 1.276, 5.72], [8.693, 3.921, 6.825], [8.406, 7.182, 7.862], [3.447, 8.664, 11.836], [0.491, 7.145, 7.754], [8.836, 4.669, 9.931], [7.738, 1.905, 9.689], [2.058, 3.404, 5.211], [9.74, 7.282, 8.801], [9.749, 6.064, 9.963], [7.287, 9.231, 9.758], [4.563, 2.6, 8.1], [2.415, 7.516, 11.35], [3.422, 4.709, 11.237], [5.027, 4.676, 11.49], [5.439, 8.671, 7.594], [8.692, 9.396, 10.578], [3.94, 5.146, 5.072], [1.858, 6.798, 5.482], [9.479, 3.385, 10.767], [4.308, 0.776, 5.771], [5.993, 5.846, 10.919], [8.624, 8.62, 11.97], [6.03, 9.64, 8.744], [7.02, 7.79, 5.688], [5.697, 9.444, 12.584], [7.043, 0.32, 16.294], [7.302, 1.797, 8.157], [9.786, 8.693, 9.569], [4.41, 7.724, 5.326], [0.564, 7.515, 6.158], [5.941, 7.937, 13.368], [9.622, 7.086, 5.53], [4.414, 2.258, 5.022], [3.192, 1.938, 10.85], [9.211, 0.422, 11.05], [1.221, 1.483, 8.644], [6.127, 2.892, 8.197], [3.434, 6.524, 5.808], [3.881, 0.797, 11.763], [3.928, 3.719, 7.145], [5.436, 10.142, 5.414], [4.317, 1.161, 7.362], [8.194, 6.815, 6.282], [3.628, 3.622, 5.556], [8.135, 2.38, 6.873], [0.968, 7.909, 11.848], [0.884, 2.815, 6.14], [3.536, 6.479, 7.418], [10.131, 1.551, 8.912], [1.424, 10.497, 6.219], [8.848, 4.271, 8.386], [2.868, 0.084, 5.483], [5.616, 8.594, 5.977], [7.416, 5.15, 10.526], [0.703, 9.109, 5.901], [7.25, 8.138, 14.32], [2.846, 3.272, 11.727], [4.89, 9.881, 9.887], [10.112, 3.799, 6.052], [4.114, 2.407, 9.623], [3.676, 6.365, 9.014], [1.507, 2.741, 7.656], [5.225, 6.51, 9.618], [6.232, 6.906, 12.111], [4.515, 9.814, 11.488], [2.698, 7.446, 9.732], [6.647, 8.622, 19.904], [6.578, 3.436, 20.27], [10.106, 0.634, 22.448], [8.358, 10.018, 22.162], [10.193, 0.772, 20.246], [6.606, 9.696, 23.973], [8.357, 7.294, 21.969], [8.354, 2.045, 21.962], [10.264, 4.779, 18.633], [1.715, 3.847, 19.05], [6.545, 0.849, 20.307], [4.855, 8.548, 23.55], [10.161, 6.096, 20.316], [3.197, 6.654, 16.636], [1.354, 8.55, 23.554], [1.354, 4.772, 22.164], [3.11, 1.233, 20.317], [4.855, 10.019, 22.159], [8.355, 3.295, 23.548], [7.576, 3.126, 18.016], [8.356, 4.769, 22.162], [1.178, 6.187, 18.198], [8.39, 7.466, 19.76], [3.106, 2.003, 23.918], [3.11, 7.254, 23.926], [8.489, 8.736, 18.101], [6.605, 5.883, 22.453], [10.119, 8.602, 20.04], [10.056, 10.022, 18.472], [3.164, 8.747, 19.782], [4.853, 4.771, 22.163], [6.602, 7.255, 23.921], [6.604, 2.003, 23.916], [3.059, 6.176, 20.211], [4.842, 0.826, 18.26], [4.851, 7.296, 21.966], [5.02, 8.688, 17.852], [4.853, 2.045, 21.962], [10.102, 2.002, 23.921], [1.355, 10.02, 22.161], [3.105, 0.634, 22.447], [1.352, 7.298, 21.972], [6.186, 5.148, 16.497], [8.172, 2.212, 19.902], [8.357, 8.548, 23.552], [3.055, 5.154, 18.109], [3.104, 9.696, 23.974], [1.352, 2.047, 21.964], [4.854, 3.295, 23.548], [10.107, 9.694, 23.977], [10.102, 7.252, 23.93], [1.37, 7.516, 19.789], [10.105, 5.885, 22.456], [1.258, 2.107, 19.878], [1.353, 3.298, 23.55], [6.607, 0.632, 22.446], [3.104, 5.886, 22.455], [8.401, 1.789, 16.65], [10.07, 3.539, 16.966], [9.895, 3.283, 19.909], [9.965, 0.505, 16.521], [6.517, 4.817, 18.719], [4.887, 7.602, 19.819], [4.96, 2.077, 19.864], [6.604, 4.444, 23.976], [6.636, 6.137, 20.313], [2.982, 9.808, 16.235], [1.254, 8.854, 18.084], [4.667, 3.654, 18.58], [10.104, 4.443, 23.978], [3.204, 10.061, 18.128], [3.103, 4.444, 23.978], [8.254, 4.949, 15.563], [4.944, 6.168, 18.398], [9.729, 6.876, 12.486], [8.346, 0.772, 18.525], [1.554, 1.01, 18.197], [2.949, 3.859, 16.562], [5.047, 7.114, 16.376], [1.689, 8.107, 15.867], [4.994, 2.996, 16.288], [8.409, 5.789, 18.389], [6.66, 9.967, 18.266], [4.802, 7.469, 14.391], [3.172, 4.931, 9.629], [2.78, 6.012, 11.964], [7.841, 10.233, 14.202], [7.894, 2.88, 15.08], [1.281, 2.167, 16.12]]}, "structure_after_r2SCAN": {"cell_angstrom": [10.5, 10.5, 29.0], "elements": "O Si O O O O Si O O O Si O O Si O O Si Si Si O O Si O O O Si Si O Si O O O Si O O Si Si O O Si O Si O Si O O O O Si Si O O Si O O Si O O Si O O O O O O O Si O O O Si O O O Hf O O O O O Hf O O Hf O O Hf O O O Hf O O O Hf O O O Hf O Hf O O O O O O O O O O O Hf O O Hf Hf Hf O O Hf O O Hf Hf Hf Hf Hf Hf Hf O O O Hf Hf Hf O O O O O O Hf O Pb O Pb O O O Sc Pb Pb O Sc O O O Pb O Pb", "tags": "01001000101100110111010010110011010010011000100000010010000101110110111111221222111211221221211221211122211212222211212222212122211111112111121211111111111111111", "positions_angstrom": [[7.891, 5.193, 6.161], [9.229, 1.79, 10.236], [6.822, 0.282, 7.891], [1.609, 0.13, 7.841], [1.837, 1.495, 10.136], [0.536, 1.276, 5.72], [8.693, 3.921, 6.825], [8.406, 7.182, 7.862], [3.364, 8.933, 11.696], [0.491, 7.145, 7.754], [8.841, 4.65, 9.936], [7.738, 1.912, 9.684], [2.058, 3.404, 5.211], [9.74, 7.282, 8.801], [9.759, 6.05, 9.942], [7.244, 9.201, 9.78], [4.563, 2.6, 8.1], [2.448, 7.694, 11.242], [3.389, 4.85, 11.235], [4.989, 4.784, 11.522], [5.439, 8.671, 7.594], [8.656, 9.351, 10.607], [3.94, 5.146, 5.072], [1.858, 6.798, 5.482], [9.489, 3.361, 10.763], [4.308, 0.776, 5.771], [6.019, 5.877, 10.898], [8.636, 8.505, 11.957], [6.03, 9.64, 8.744], [7.02, 7.79, 5.688], [5.745, 9.558, 12.358], [6.876, 0.891, 15.66], [7.302, 1.797, 8.157], [9.738, 8.702, 9.545], [4.41, 7.724, 5.326], [0.564, 7.515, 6.158], [5.771, 8.079, 13.15], [9.622, 7.086, 5.53], [4.414, 2.258, 5.022], [3.171, 2.075, 10.844], [9.166, 0.39, 11.065], [1.221, 1.483, 8.644], [6.127, 2.892, 8.197], [3.434, 6.524, 5.808], [3.929, 0.987, 11.754], [3.928, 3.719, 7.145], [5.436, 10.142, 5.414], [4.317, 1.161, 7.362], [8.194, 6.815, 6.282], [3.628, 3.622, 5.556], [8.135, 2.38, 6.873], [0.964, 8.07, 11.628], [0.884, 2.815, 6.14], [3.536, 6.479, 7.418], [10.131, 1.518, 8.926], [1.424, 10.497, 6.219], [8.848, 4.271, 8.386], [2.868, 0.084, 5.483], [5.616, 8.594, 5.977], [7.418, 5.121, 10.529], [0.703, 9.109, 5.901], [6.746, 8.155, 14.465], [2.791, 3.412, 11.706], [4.87, 10.051, 9.797], [10.112, 3.799, 6.052], [4.087, 2.521, 9.611], [3.719, 6.411, 8.996], [1.507, 2.741, 7.656], [5.278, 6.498, 9.562], [6.296, 6.987, 12.024], [4.511, 10.003, 11.397], [2.805, 7.57, 9.65], [6.504, 9.173, 19.201], [6.387, 3.968, 19.591], [9.926, 1.18, 21.735], [8.179, 10.564, 21.448], [10.036, 1.306, 19.547], [6.427, 10.242, 23.26], [8.177, 7.84, 21.256], [8.174, 2.59, 21.249], [10.082, 5.303, 17.939], [1.521, 4.38, 18.337], [6.356, 1.383, 19.558], [4.675, 9.094, 22.838], [9.968, 6.632, 19.598], [3.02, 7.246, 16.094], [1.175, 9.096, 22.841], [1.175, 5.317, 21.451], [2.925, 1.769, 19.605], [4.675, 10.565, 21.446], [8.175, 3.841, 22.835], [7.394, 3.673, 17.341], [8.176, 5.315, 21.449], [0.967, 6.712, 17.492], [8.21, 8.005, 19.03], [2.927, 2.549, 23.205], [2.93, 7.8, 23.213], [8.315, 9.289, 17.319], [6.426, 6.429, 21.74], [9.921, 9.143, 19.306], [9.906, 10.577, 17.772], [2.976, 9.286, 19.093], [4.673, 5.317, 21.45], [6.422, 7.801, 23.208], [6.425, 2.549, 23.203], [2.866, 6.713, 19.494], [4.631, 1.394, 17.532], [4.672, 7.841, 21.253], [4.845, 9.264, 17.213], [4.673, 2.59, 21.249], [9.922, 2.548, 23.208], [1.175, 10.566, 21.448], [2.925, 1.18, 21.734], [1.172, 7.843, 21.259], [5.939, 5.611, 15.867], [7.998, 2.763, 19.208], [8.177, 9.093, 22.839], [2.876, 5.692, 17.428], [2.924, 10.242, 23.261], [1.172, 2.593, 21.251], [4.674, 3.841, 22.835], [9.927, 10.24, 23.264], [9.923, 7.798, 23.217], [1.189, 8.046, 19.076], [9.925, 6.431, 21.743], [1.078, 2.644, 19.174], [1.174, 3.844, 22.837], [6.427, 1.178, 21.733], [2.924, 6.432, 21.742], [8.256, 2.418, 15.956], [9.9, 3.979, 16.303], [9.718, 3.825, 19.23], [9.742, 0.973, 15.784], [6.316, 5.34, 18.063], [4.718, 8.172, 19.136], [4.759, 2.619, 19.148], [6.425, 4.99, 23.263], [6.477, 6.689, 19.616], [2.81, 10.308, 15.517], [1.091, 9.387, 17.383], [4.463, 4.203, 17.894], [9.925, 4.989, 23.265], [3.039, 10.564, 17.409], [2.923, 4.99, 23.265], [7.985, 5.584, 14.99], [4.789, 6.721, 17.744], [9.942, 6.851, 12.396], [8.222, 1.34, 17.826], [1.35, 1.539, 17.484], [2.747, 4.407, 15.851], [4.957, 7.622, 15.795], [1.553, 8.574, 15.181], [4.823, 3.522, 15.53], [8.212, 6.313, 17.664], [6.474, 10.582, 17.639], [4.387, 7.672, 13.828], [3.15, 5.019, 9.626], [2.747, 6.185, 11.896], [8.164, 10.055, 14.438], [7.638, 3.503, 14.45], [1.166, 2.73, 15.426]]}, "run_times": ["melt and quench of 2 cells with the learned potential PET-MAD, 64 runs (161 atoms): 2,574 to 8,389 s each on 4 vCPUs (AMD EPYC, Intel Xeon).", "r²SCAN relaxation, 128 runs (161 atoms): 114 to 1,259 s each on 16 vCPUs (AMD EPYC, Intel Xeon).", "HSE06 single point, 4 runs (161 atoms): 429 to 962 s each on 16 vCPUs (AMD EPYC, Intel Xeon)."]}